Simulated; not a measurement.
{"formula": "SiC", "space_group": "R3m", "property": "spin–orbit splittings at the band edges", "method": {"name": "r²SCAN with spin–orbit coupling", "program": "dft", "known_error": "In our tests on 11 semiconductors with no atom heavier than tellurium, r²SCAN's split-off energies were typically 5% under the measured ones (in Carrier and Wei, arXiv:cond-mat/0403409), while its gaps are usually too narrow, and its spin splittings have had only one test against measurement (Sakano et al., arXiv:1205.3005)."}, "notes": ["The bands, and so the gap, were made self-consistent with spin–orbit coupling, with no atom moved.", "Coordinates of k are in the reciprocal axes of the conventional cell.", "The remaining notes are on the crystal's structure and ground state.", "A crystal with this formula and space group has been made, but this one began from another, predicted structure, and needn't have the same arrangement of atoms.", "The gap in r²SCAN is typically 20 to 30% too narrow, by our tests."], "structure": {"cell": {"a": 3.078, "c": 211.502}, "sites": [["Si", "3a", 0, 0, 0], ["Si", "3a", 0, 0, 0.0238], ["Si", "3a", 0, 0, 0.0476], ["Si", "3a", 0, 0, 0.0952], ["Si", "3a", 0, 0, 0.1191], ["Si", "3a", 0, 0, 0.1667], ["Si", "3a", 0, 0, 0.1905], ["Si", "3a", 0, 0, 0.2381], ["Si", "3a", 0, 0, 0.2619], ["Si", "3a", 0, 0, 0.3095], ["Si", "3a", 0, 0, 0.3452], ["Si", "3a", 0, 0, 0.3929], ["Si", "3a", 0, 0, 0.4167], ["Si", "3a", 0, 0, 0.4643], ["Si", "3a", 0, 0, 0.4881], ["Si", "3a", 0, 0, 0.5357], ["Si", "3a", 0, 0, 0.5595], ["Si", "3a", 0, 0, 0.6071], ["Si", "3a", 0, 0, 0.631], ["Si", "3a", 0, 0, 0.6548], ["Si", "3a", 0, 0, 0.7024], ["Si", "3a", 0, 0, 0.7381], ["Si", "3a", 0, 0, 0.7738], ["Si", "3a", 0, 0, 0.8095], ["Si", "3a", 0, 0, 0.8452], ["Si", "3a", 0, 0, 0.881], ["Si", "3a", 0, 0, 0.9167], ["Si", "3a", 0, 0, 0.9524], ["C", "3a", 0, 0, 0.0089], ["C", "3a", 0, 0, 0.0327], ["C", "3a", 0, 0, 0.0566], ["C", "3a", 0, 0, 0.1042], ["C", "3a", 0, 0, 0.128], ["C", "3a", 0, 0, 0.1756], ["C", "3a", 0, 0, 0.1994], ["C", "3a", 0, 0, 0.247], ["C", "3a", 0, 0, 0.2708], ["C", "3a", 0, 0, 0.3185], ["C", "3a", 0, 0, 0.3542], ["C", "3a", 0, 0, 0.4018], ["C", "3a", 0, 0, 0.4256], ["C", "3a", 0, 0, 0.4732], ["C", "3a", 0, 0, 0.497], ["C", "3a", 0, 0, 0.5446], ["C", "3a", 0, 0, 0.5685], ["C", "3a", 0, 0, 0.6161], ["C", "3a", 0, 0, 0.6399], ["C", "3a", 0, 0, 0.6637], ["C", "3a", 0, 0, 0.7114], ["C", "3a", 0, 0, 0.7471], ["C", "3a", 0, 0, 0.7828], ["C", "3a", 0, 0, 0.8185], ["C", "3a", 0, 0, 0.8542], ["C", "3a", 0, 0, 0.8899], ["C", "3a", 0, 0, 0.9256], ["C", "3a", 0, 0, 0.9613]], "relaxed_in": "r²SCAN", "starting_structure": "a calculated one from the Materials Project"}, "values": {"r²SCAN_gap_without_the_coupling_eV": 2.34, "r²SCAN_gap_with_the_coupling_eV": 2.33, "valence_top_at": "Γ", "conduction_bottom_at": "zone-boundary point k = (0, 0.5, 1)", "valence_spin_splitting_meV": 0, "valence_spin_splitting_coefficient_α_eV_Å": "under 0.05", "conduction_spin_splitting_meV": 0, "conduction_spin_splitting_coefficient_α_eV_Å": "under 0.05"}, "measured": ["Measured on SiC (phase not stated): band gap 3.23 eV (one of several polytypes).", "Measured on SiC (6H): band gap 3.0 eV (approximate value).", "Measured on SiC (α (hexagonal), P63mc): band gap 2.9 eV."], "ground_state": {"method": "r²SCAN", "program": "dft", "energy_above_hull_meV_per_atom": 0, "magnetic_order": "none"}, "notes_on_the_results": {"notes": ["Without the coupling, neither edge is a threefold level that lies clear of the other bands, so no split-off energy is given.", "Spins at the valence edge: the band's two branches lie within 1 meV of each other. Near Γ they have no splitting that is linear in k, or one with a coefficient under 0.05 eV Å.", "Spins at the conduction edge: the band's two branches lie within 1 meV of each other. Near the zone-boundary point k = (0, 0.5, 1) they have no splitting that is linear in k, or one with a coefficient under 0.05 eV Å. The fit gives about 0.009, which is too small to be resolved here."]}, "run_times": {"this_property": ["r²SCAN+SOC single point with band energies (56 atoms, 64 k-points, with a search for the band edges over many further k-points): 5.2 min on 16 vCPUs (Intel Xeon)."]}}